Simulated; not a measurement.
{"formula": "Ti3Mo3Sb2", "space_group": "R32", "property": "electric field gradients and quadrupole couplings", "method": {"name": "r²SCAN", "program": "dft", "known_error": "In our tests on 74 crystals, 83 quadrupole couplings of various elements lay typically 10% from the measured ones, and within 25% four times in five, though small ones can be far off."}, "notes": ["The gradients are for atoms at rest. Vzz is the tensor's principal value of largest size. A coupling is the size of eQVzz/h, for the isotope's tabulated quadrupole moment Q (Stone, IAEA, INDC(NDS)-0833, 2021).", "Spin–orbit coupling is left out, which can move the gradients at and beside Sb. In our tests it moved some heavy elements' by next to nothing, and Bi's in Bi₂Se₃ by over half."], "caution": "Some of these results are doubtful; see the notes after them.", "values": {"sites": {"Ti": {"Vzz_1e21_V_per_m2": -2.6, "asymmetry": 0.15, "isotope": "49Ti", "quadrupole_coupling_size_MHz": 15.5, "highest_NQR_line_MHz": 3.32}, "Mo": {"Vzz_1e21_V_per_m2": 4.73, "asymmetry": 0.38, "isotope": "95Mo", "quadrupole_coupling_size_MHz": 2.51, "highest_NQR_line_MHz": 0.735}, "Sb": {"Vzz_1e21_V_per_m2": 1.45, "asymmetry": 0.0, "Vzz_axis": "along c", "isotope": "121Sb", "quadrupole_coupling_size_MHz": 19.0, "highest_NQR_line_MHz": 5.71}}}, "structure": {"cell": {"a": 7.227, "c": 8.84}, "sites": [["Ti", "9d", 0.7428, 0, 0], ["Mo", "9e", 0.2463, 0, 0.5], ["Sb", "6c", 0, 0, 0.2418]], "relaxed_in": "r²SCAN", "starting_structure": "a guess, made by putting other elements into another crystal's structure, and relaxing or resizing it with learned potentials"}, "ground_state": {"method": "r²SCAN", "program": "dft", "energy_above_hull_meV_per_atom": 7, "magnetic_order": "none"}, "notes_on_the_results": {"notes": ["By Löwdin's projections, Sb's p orbital along the axis of Vzz holds 1.21 electrons, and the two across it 1.22 each on average. These counts move charge from anions to cations, so they compare only between sites with like neighbours, and to about 0.03 electron. In our tests an imbalance of under 0.2 electron followed the gradient poorly.", "At Ti and Mo, a coarser mesh of k-points may change the gradient by up to a quarter, or by 0.04 × 10²¹ V/m² where it is small."]}, "run_times": {"this_property": ["r²SCAN single point with electric field gradients (8 atoms, 3,456 k-points): 34 s on 16 vCPUs (AMD EPYC).", "r²SCAN single point with electric field gradients (8 atoms, 1,458 k-points): 32 s on 4 vCPUs (AMD EPYC).", "r²SCAN single point (8 atoms, 686 k-points): 40 s on 4 vCPUs (AMD EPYC).", "Together these used 14 vCPU-minutes."]}}